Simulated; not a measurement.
{"formula": "AgBiSBr2", "space_group": "Cmcm", "property": "refractive index and optical absorption", "method": {"name": "r²SCAN with spin–orbit coupling, by independent particles, with the shift that would give HSE06's gap without the coupling, and without excitons, local fields or phonons", "program": "dft", "known_error": "In our tests it missed 15 measured gaps of compounds of Tl, Pb or Bi by 0.4 eV on average, mostly too low, and eight refractive indices were 4% too high."}, "notes": ["Each transition is smeared by 0.1 eV, which limits how well an onset is placed.", "The remaining notes are on the crystal's structure and ground state.", "The ground state's two gaps alone don't show whether spin–orbit coupling has inverted the bands.", "r²SCAN+rVV10 puts Cu's and Ag's filled d levels too high, so such a compound's gap is typically 1 to 2 eV too narrow, and can close.", "With spin–orbit coupling a gap in r²SCAN+rVV10 is usually too narrow, unless the bands are inverted, so it needn't be nearer the real one than the gap without."], "caution": "Some of these results are doubtful; see the notes after them.", "values": {"refractive_index_at_long_wavelengths": 2.87, "electronic_permittivity": 8.23, "refractive_index_at_589_nm": 3.3, "refractive_index_at_589_nm_by_polarisation": {"along a": 3.5, "along b": 3.19, "along c": 3.23}, "birefringence_at_long_wavelengths": 0.154, "birefringence_at_589_nm": 0.316, "abbe_number": null, "onset_of_direct_absorption_at_1_per_μm_eV": 1.3, "onset_above_band_gap_eV": 0.27, "onset_of_direct_absorption_at_10_per_μm_eV": 2.09, "direct_absorption_at_589_nm_per_μm": 10, "efficiency_of_an_ideal_solar_cell_0.5_μm_thick_by_direct_absorption_percent": 25.3}, "structure": {"cell": {"a": 4.048, "b": 13.956, "c": 9.139}, "sites": [["Ag", "4a", 0, 0, 0], ["Bi", "4c", 0, 0.2979, 0.25], ["S", "4c", 0, 0.923, 0.25], ["Br", "8f", 0, 0.3492, 0.5641]], "relaxed_in": "r²SCAN+rVV10", "starting_structure": "a calculated one, made by putting other elements into a structure from the Materials Project or the Crystallography Open Database and relaxing it with the learned potential PET-OMat"}, "ground_state": {"method": "r²SCAN+rVV10", "program": "dft", "energy_above_hull_meV_per_atom": 0, "magnetic_order": "none"}, "notes_on_the_results": {"notes": ["Every transition is moved up by 0.56 eV, which without the coupling would make the least direct gap 1.35 eV, as in HSE06. The coupling narrows r²SCAN's least direct gap by 0.33 eV, to 0.47 eV, which the shift makes 1.02 eV. It narrows r²SCAN's band gap by 0.33 eV, and the same change turns the 1.35 eV in HSE06 into 1.02 eV.", "The absorption at 589 nm is rough: near that height above the edge, a sum on this k-mesh without the coupling is up to 20% off the converged absorption. The absorption that is given below without the coupling is the converged one.", "Some polarisation reaches 1 per μm at 1.24 eV, and at 1.46 eV all of them do, a spread of 0.22 eV. By axis, it is first reached at 1.46 eV along a, 1.24 eV along b and 1.25 eV along c.", "Up to 8 eV, the mean ε₂, smoothed by 0.1 eV, has peaks of 9.9 at 3.8 eV and 8.2 at 5.2 eV.", "Light of 589 nm lies above the direct gap, so the index there is the real part of a complex one, which we haven't tested and which can change fast with the wavelength. The mean index doesn't rise from 656 nm to 486, where it is 3.26 and 3.07, so it has no Abbe number.", "Sunlight (AM1.5G) offers 47.1 mA/cm² above the band gap of 1.02 eV, of which a film 500 nm thick on a mirror, with no reflection at its front, absorbs 37.8. With only the radiative loss of a perfect absorber with that gap, a film's efficiency would be 25.3%. That is as uncertain as the absorption near the edge.", "Without the coupling, by the same functional and shift, absorption would reach 1 per μm at 1.96 eV, which is 0.61 eV above its band gap of 1.35 eV; the spread between polarisations would be 0.64 eV; at 589 nm the absorption would be 1.6 per μm and the index 3.05; a film's efficiency would be 18.3%.", "The shift exceeds the unshifted direct gap with the coupling, so the strength of the absorption near the edge is uncertain."]}, "run_times": {"this_property": ["r²SCAN single point, 2 runs (10 atoms): 8 s (40 k-points) and 9 s (144 k-points) on 4 vCPUs (Intel Xeon 6975P-C).", "r²SCAN single point with band energies, 3 runs (10 atoms, 96 k-points): from 7 s (bands at 7 k-points) to 27 s (bands at 118 k-points) on 4 vCPUs, summing to 43 s.", "HSE06 single point with band energies (10 atoms, 81 k-points, bands at 4 k-points): 18 s on 16 vCPUs (AMD EPYC).", "r²SCAN+SOC single point with band energies (10 atoms, 81 k-points, with a search for the band edges over many further k-points): 9 s on 16 vCPUs (AMD EPYC).", "r²SCAN+SOC ground state and band symmetries (10 atoms, 144 k-points): 46 s on 16 vCPUs (AMD EPYC).", "r²SCAN+SOC single point with independent-particle optics (10 atoms, 108 k-points, 2,916-point k-mesh for the optics, 204 bands): 7.3 min on 16 vCPUs (AMD EPYC).", "r²SCAN single point with independent-particle optics (10 atoms, 108 k-points, 2,916-point k-mesh for the optics, 102 bands): 66 s on 16 vCPUs (AMD EPYC).", "r²SCAN single point with independent-particle optics (10 atoms, 120 k-points, 60-point k-mesh for the optics, 102 bands, k·p interpolation between the k-points): 54 s on 4 vCPUs (AMD EPYC).", "Together these used 2.7 vCPU-hours."]}}